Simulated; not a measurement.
{"formula": "Ba8Rh2Pt", "space_group": "C2/m", "property": "relaxed structure and formation energy", "method": {"name": "r²SCAN+rVV10", "program": "our DFT code", "known_error": "On layered crystals in our tests, it missed measured formation enthalpies by 0.08 eV per atom and volumes by 1.9% on average. Its competing phases and elements may have used any of our builds. Put on one zero, their energies agreed within 0.13 meV per atom in nine of ten, but about one magnetic run in fifty ended in another state."}, "notes": ["The values with spin–orbit coupling rest on a further run, with no atom moved. All the others leave it out. In our tests on six compounds, our DFT code and VASP differed by 0.01 eV per atom on average in the coupling's effect on the formation energy.", "The hull is built from a list of measured and predicted phases of these elements, in the same method. Most of those were relaxed by a learned potential and then loosely by DFT, which in a few left the potential's cell as it was.", "In our tests the cohesive energies of 22 transition metals missed by 0.4 eV per atom on average, and a compound carries its elements' errors in proportion.", "The states at the Fermi level are averaged over about 0.1 eV.", "A label such as Ba1 counts that element's sites, in the structure's order.", "The formation energy is relative to bcc Ba, fcc Rh and fcc Pt.", "Our list of phases has no other structure of this formula, so none was compared."], "caution": "Some of these results are doubtful; see the notes after them.", "values": {"formation_energy_eV_per_atom": -0.282, "energy_above_hull_meV_per_atom": 40, "cohesive_energy_eV_per_atom": 3.52, "band_gap_eV": 0.0, "states_at_fermi_level_per_eV_per_atom": 0.68, "unenhanced_sommerfeld_coefficient_mJ_per_K2_per_mol_of_atoms": 1.6, "density_g_per_cm3": 4.89, "volume_Å3_per_atom": 46.34, "magnetic_order": "none", "formation_energy_with_spin_orbit_eV_per_atom": -0.266, "band_gap_with_spin_orbit_eV": 0.0, "states_at_fermi_level_with_spin_orbit_per_eV_per_atom": 0.68, "dimensions_of_bonding": 2, "is_polar": false, "nearest_neighbours_Å": {"Ba–Rh": 2.68, "Ba–Pt": 3.02}, "neighbours": {"Ba1": "1 Pt at 3.02 Å and 1 Rh at 3.25 Å (Pt–Ba–Rh 80°)", "Ba2": "1 Rh at 2.68 Å", "Ba3": "2 Rh at 3.11 and 3.13 Å and 1 Pt at 3.17 Å", "Rh": "6 Ba (1 at 2.68 and 5 at 3.11 to 3.25 Å) [octahedron, uneven bonds, angles 81 to 101°]", "Pt": "6 Ba (2 at 3.02 and 4 at 3.17 Å) [octahedron, angles 84 to 96°]"}, "lowest_mixture_of_other_formulas": [{"formula": "Ba3Rh", "space_group": "C2/m", "share_of_atoms": 0.727, "formation_energy_eV_per_atom": -0.191, "structure_is_by_analogy": true}, {"formula": "Ba2Pt", "space_group": "R-3m", "share_of_atoms": 0.273, "formation_energy_eV_per_atom": -0.668, "structure_is_from": "Alexandria"}], "energy_above_that_mixture_meV_per_atom": 40}, "structure": {"cell": {"a": 14.749, "b": 9.037, "c": 7.65, "beta": 90.92}, "sites": [["Ba", "4i", 0.1347, 0, 0.3019], ["Ba", "4i", 0.3832, 0, 0.7002], ["Ba", "8j", 0.1343, 0.2339, 0.8351], ["Rh", "4i", 0.2734, 0, 0.9766], ["Pt", "2a", 0, 0, 0]], "relaxed_in": "r²SCAN+rVV10", "before_relaxation": {"source": "a calculated one from the Alexandria database", "space_group": "C2/m", "cell": {"a": 14.983, "b": 9.161, "c": 7.76, "beta": 90.08}, "sites": [["Ba", "4i", 0.1318, 0, 0.3052], ["Ba", "4i", 0.3794, 0, 0.6913], ["Ba", "8j", 0.1335, 0.2373, 0.8377], ["Rh", "4i", 0.2646, 0, 0.987], ["Pt", "2a", 0, 0, 0]]}}, "notes_on_the_results": {"notes": ["DFT reaches this structure both by itself and after a learned potential has taken the relaxation's first steps. No distortion of lower symmetry was looked for, except any that an order of spins or orbitals brings, so the crystal may be unstable against one.", "The strongest bonds, judged by their lengths, form layers, and the shortest contact between those is Ba–Ba at 4.59 Å.", "No moments survive from a start with parallel spins.", "The Ba–Ba contact of 4.59 Å isn't counted as a bond, but is at most 5% longer than the bonds in Ba metal, so the crystal's bonding may well be three-dimensional after all."]}, "run_times": {"relaxation_and_ground_state": ["The learned potential PET-MAD, first guess at the structure, which DFT may not use (11 atoms): 11 s on 4 vCPUs (Intel Xeon).", "Our DFT code, r²SCAN+rVV10 single point, 2 runs (11 atoms, 24 k-points, spin-polarised): 44 to 52 s each on 4 vCPUs (AMD EPYC).", "Our DFT code, r²SCAN+rVV10 single point, 2 runs (11 atoms, 72 k-points, light settings): 8 s and 16 s (spin-polarised) on 16 vCPUs (AMD EPYC).", "Our DFT code, r²SCAN+rVV10 relaxation, 3 runs (11 atoms): from 14 s (30 k-points, 6 steps) to 37 s (96 k-points, 8 steps) on 16 vCPUs (AMD EPYC), summing to 68 s.", "Our DFT code, r²SCAN+rVV10 single point with band energies (11 atoms, 90 k-points, bands at 149 k-points): 34 s on 16 vCPUs (AMD EPYC).", "Our DFT code, r²SCAN+rVV10 single point with density of states (11 atoms, 50 k-points, 400-point k-mesh for the density of states): 22 s on 16 vCPUs (AMD EPYC).", "Our DFT code, r²SCAN+rVV10+SOC single point with density of states (11 atoms, 50 k-points, 400-point k-mesh for the density of states): 66 s on 16 vCPUs (AMD EPYC).", "Together these used 64 vCPU-minutes."]}}